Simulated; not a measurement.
{"formula": "MgAl2O4", "space_group": "Fd-3m", "property": "surface energy and band edges", "of": {"face": "(1 0 0)", "terminations": ["half a plane of Mg, with 2 O at 0.90 Å beneath it as cut", "half a plane of Mg, with 2 O at 0.90 Å beneath it as cut"]}, "method": {"name": "r²SCAN on a slab, with HSE06 for the band edges that are marked so", "program": "dft", "known_error": "In our tests on ten faces, ionisation energies were on average 0.4 eV off in HSE06 and 0.8 in r²SCAN, and up to 1.1 and 1.7 too low (MgO), and seven faces' affinities 0.3 and 0.4 eV off on average, and up to 0.9 and 1.2; the surface energy is untested."}, "notes": ["The band edges are the crystal's own, and leave out the face's states in the gap, which either side may hold.", "The cut leaves half of one plane on each side, and a face that ends in a whole plane can have very different values.", "The cut breaks 12.2 Al–O (1.92 Å) and 6.1 Mg–O (1.94 Å) bonds per nm², for the two new faces together.", "The slab's two sides end in the same planes, but their atoms may lie differently, so its energy and stress are their means, and any pair of numbers has one for each.", "The slab is bare and stoichiometric. A learned potential (PET-OMat) chose its cut and starting positions, from which r²SCAN relaxed it, with its middle held. A reconstruction may have been missed.", "The remaining notes are on the crystal's structure and ground state.", "The gap in r²SCAN is typically 20 to 30% too narrow, by our tests."], "caution": "Some of these results are doubtful; see the notes after them.", "values": {"mean_surface_energy_J_per_m2": 1.51, "ionisation_energy_eV": [6.78, 6.64], "electron_affinity_eV": [0.58, 0.44], "ionisation_energy_hse06_eV": [7.52, 7.38], "electron_affinity_hse06_eV": [0.34, 0.2], "filled_surface_states_above_valence_top_eV": 0.63, "empty_surface_states_below_conduction_bottom_eV": 1.02, "mean_tensile_surface_stress_averaged_over_directions_N_per_m": 2.8, "outer_atoms_move_out_from_slab_middle_A": [{"Mg": -1.17}, {"Mg": -1.08}]}, "measured": ["Measured on MgAl2O4 (spinel, Fd-3m): mean surface energy 1.8 J/m² (surface enthalpy, derived indirectly, oxide melt solution calorimetry).", "Measured on MgAl2O4 (spinel, Fd-3m): mean surface energy 1.8 J/m² (surface enthalpy, average over faces, derived indirectly, oxide melt solution calorimetry)."], "structure": {"origin_choice": 2, "cell": {"a": 8.084}, "sites": [["Mg", "8a", 0.125, 0.125, 0.125], ["Al", "16d", 0.5, 0.5, 0.5], ["O", "32e", 0.2636, 0.2636, 0.2636]], "relaxed_in": "r²SCAN", "starting_structure": "a measured one from the Crystallography Open Database", "slab": {"atoms": 140, "thickness_A": 20.2, "surface_cell": {"a": 5.72, "b": 11.43, "gamma": 90.0}}}, "ground_state": {"method": "r²SCAN", "program": "dft", "energy_above_hull_meV_per_atom": 0, "magnetic_order": "none"}, "notes_on_the_results": {"notes": ["Relaxing forms new Mg–O bonds of 2.00 Å in place of severed ones.", "It moves Mg atoms by up to 1.9 Å, so the values are of a face that has rearranged, and may no longer end as it was cut.", "The gap is wider than any in our tests, so the band edges may be off by more than in those."]}, "run_times": {"this_property": ["The learned potential PET-OMat, first guess at the structure, which DFT may not use (14 atoms): 8 s on 4 vCPUs (AMD EPYC).", "The learned potential PET-OMat, screening and relaxations of candidate slabs, 4 runs (at most 128 atoms): from 1.8 min (1 face) to 8.8 min (7 faces) on 16 vCPUs (AMD EPYC), summing to 17 min.", "r²SCAN single point, 13 runs: from 31 s (84 atoms, 6 k-points, cell with vacuum) to 35 min (126 atoms, 42 k-points, cell with vacuum) on 16 vCPUs, summing to 81 min.", "r²SCAN single point, 6 runs: from 10 s (14 atoms, 120 k-points) to 1.8 min (14 atoms, 1,512 k-points) on 4 vCPUs, summing to 4.2 min.", "r²SCAN relaxation in a fixed cell, 4 runs (cell with vacuum): from 2.4 min (84 atoms, 6 k-points, 4 steps) to 9.1 min (168 atoms, 4 k-points, 8 steps) on 16 vCPUs, summing to 29 min.", "r²SCAN single point with band energies, 2 runs (cell with vacuum): 8.3 min (168 atoms, 6 k-points, bands at 14 k-points) and 11 min (140 atoms, 8 k-points, bands at 18 k-points) on 16 vCPUs (AMD EPYC).", "r²SCAN single point with band energies (14 atoms, 4×4×4 k-mesh, bands at 1 k-point): 2 s on 4 vCPUs (Intel Xeon).", "HSE06 single point with band energies (14 atoms, 4×4×4 k-mesh, bands at 1 k-point): 10 s on 16 vCPUs (Intel Xeon).", "HSE06 single point, 2 runs (cell with vacuum): 24 min (84 atoms, 6 k-points) and 95 min (112 atoms, 4 k-points) on 16 vCPUs.", "Together these used 71 vCPU-hours.", "These runs were for 4 cuts of its faces together."]}}